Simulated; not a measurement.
{"formula": "Sc2Rh", "space_group": "I4/mcm", "property": "magnetic ground state among collinear orders", "method": {"name": "r²SCAN", "program": "dft", "known_error": "On metals with no moment on V to Ni or in an f shell in our tests, it told rightly whether a magnet has a net moment or is an antiferromagnet in 4 of 7, gave moments to 7 of 18 that have no magnetic order, and made weak magnets' moments several times too large. Its competing phases and elements may have used any of our builds. Put on one zero, their energies agreed within 0.13 meV per atom in nine of ten, but about one magnetic run in fifty ended in another state."}, "notes": ["The moments are spins alone, and a site's is that within a sphere whose radius is about 0.4 of its atom's shortest bond.", "The polarisation is averaged over about 0.1 eV."], "caution": "Some of these results are doubtful; see the notes after them.", "values": {"magnetic_order": "ferromagnetic", "kind_of_order_is_decided_in_this_method": false, "net_moment_μB_per_formula_unit": 0.29, "magnetisation_T": 0.057, "site_moments_μB": {"Sc": 0.08}, "spin_polarisation_at_fermi_level_percent": 15, "list_of_orders": [{"order": "parallel spins", "energy_meV_per_magnetic_atom": 0}, {"order": "no moments", "energy_meV_per_magnetic_atom": 0.4}]}, "structure": {"cell": {"a": 6.412, "c": 5.835}, "sites": [["Sc", "8h", 0.1772, 0.6772, 0], ["Rh", "4a", 0, 0, 0.25]], "relaxed_in": "r²SCAN", "starting_structure": "a calculated one from the Alexandria database"}, "ground_state": {"method": "r²SCAN", "program": "dft", "energy_above_hull_meV_per_atom": 29}, "notes_on_the_results": {"notes": ["By their coarse meshes of k-points, the list's energies can be several meV off.", "The magnetic order is undecided, since the lowest states are too close to rank with confidence. The values are for one of them. DFT often gives a metal weak moments that the real one lacks, so this one's may not be real.", "This is the lowest state found from seven collinear starts. The list's distances and energies, per Sc, are from rougher runs with fewer k-points, on the structure relaxed from parallel spins. With the two compared states relaxed and with the full k-points, the best other state lies 0.2 meV per Sc higher."]}}